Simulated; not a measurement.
{"defect": "N in place of O", "place": "2.0 Å into the amorphous HfO₂ from interface 1, amorphous In₃GaZn₂O₈ under amorphous HfO₂", "stack": "amorphous HfO₂ on amorphous In₃GaZn₂O₈", "series": ["N on the O site in a stack of amorphous HfO₂ on amorphous In₃GaZn₂O₈, by its depth at interface 1, amorphous In₃GaZn₂O₈ under amorphous HfO₂"], "model": "The clean cell has 260 atoms and is 11.0 × 11.0 Å in the plane. It repeats 14 Å of amorphous In₃GaZn₂O₈ and 12 Å of amorphous HfO₂, with no vacuum. The periodic stack has 14 Å of amorphous In₃GaZn₂O₈ and 12 Å of amorphous HfO₂, with two abrupt interfaces and no hydrogen. Both glasses were melted and quenched together, with walls to keep their cations from mixing, on the learned potential NEP89, and then annealed on the learned potential PET-MAD, while a restraint kept the layers from polarising along the normal. This one was chosen from 8 that r²SCAN relaxed, by their energies, gaps, built-in fields and odd coordinations. It was quenched as InGaZnO₄, and In then replaced half of the Ga, evenly in depth and on the sites with more neighbours. r²SCAN aged it by keeping whichever of 812 local disturbances lowered it, and relaxed its atoms and its period at a fixed area. The glass rearranged on that replacement, with atoms moving by up to 2.3 Å, so a site may have other neighbours than in the InGaZnO₄ stack. The disorder of so small a cell leaves a built-in field of about 0.4 V/nm in the amorphous In₃GaZn₂O₈, in r²SCAN. It is one model of many possible local structures.", "method": "Plane-wave PAW DFT in our DFT code, with waves that fade out about a cutoff of 510 eV and end at 561, the one k-point (¼, ¼, ¼) and 0.01 eV of Gaussian smearing. The meta-GGA r²SCAN and the screened hybrid HSE06 each relaxed all the atoms, at a fixed lattice. The learned potential PET-MAD, which knows no charge, relaxed 48 starts near this site and proposed 14 forms. Rough neutral single points, and then the relaxed states' orbitals, suggested which charges could be stable with the Fermi level between about -0.4 and 3.9 eV on HSE06's scale below. No charge past ±4 was tried, nor past ±2 in a cell that differs from the clean one only by an O atom or an added H. This case is an exception, as its search went on to +5. r²SCAN relaxed the likeliest forms, and some that were built by rule, with the charge +5, +4, +3, +2, +1, 0 or −1. In each charge that it held, it also relaxed any new form among the lowest two that another learned potential found from those forms and 32 or more distortions. That search had two rounds, whose starts and forms are counted together, repeats included. The second had more and other distortions, and handed up to twice as many forms to r²SCAN. In the end, in the model of the images, one Gaussian and its dipole were replaced, unless that gave a lower energy, by three Gaussian charges of either sign, at the defect's centre and 4 Å above and below it, which add up to its own and are fitted to the far atoms' potential. The forms were then ranked again. HSE06 relaxed the lowest of them and further starts, with the charge +5, +4, +3, +2, +1, 0 or −1. Each charge's lowest state was then solved again, in every functional, with a free spin and a search for lower electronic states. A charge counts only if it stays at the defect. Its periodic images are removed by this study's own solution of Komsa and Pasquarello's model, with a Gaussian charge and a fitted dipole between layers of calculated permittivity, lined up at the far atoms. As a check, HSE06 relaxed each state again in a cell of twice the area, without that search. A layer's band edges are calculated apart, in the same functional on a k-mesh, and lined up by the potential at its inner atoms. They are the bulk material's, and lack a thin layer's confinement, though a monolayer's are those of the lone sheet. A crystal's have r²SCAN's shift from spin–orbit coupling, which nothing else has, and a glass's lie in the tails of its bands. No energy has vibrations or temperature.", "known_errors": "Against 10 measured levels of dangling bonds at Si and SiC under SiO₂, HSE06 was 0.58 eV off on average (28% of the gap). That failed our check, as it did no better between like cases than predicting no change. On Si its +1/0 levels were on average 0.31 eV too low (28%), and its 0/−1 levels 0.13 eV too high (12%). On SiC those of a C adatom over a second-layer C, which may not be the measured centre, were 2.01 eV too high (62%). Against 46 measured levels of main-group defects in bulk crystals, placed in the middle of such stacks' channels, HSE06 gave a value for 43, and was 0.13 eV off on average (7% of the gap). That missed our marks, but beat predicting no change between like cases. Against 24 measured levels of transition metals placed likewise, HSE06 was 0.18 eV off on average (13% of the gap). That passed our check. Against 9 measured levels in insulators, which are less surely assigned, HSE06 gave a value for 7, and was 0.54 eV off on average (8% of the insulator's calculated gap), mostly too low. That missed our marks, but beat predicting no change between like cases. Against 36 measured valence offsets at insulators, HSE06 was 0.73 eV off on average (36% of their size), mostly too low. That missed our marks, but beat predicting no change between like cases. HSE06's isotropic hyperfine couplings were a median of 22% from 9 measured ones. That missed our marks, but beat predicting no change between like cases. A 4×4 k-mesh moved r²SCAN's formation energies of seven defects by up to 0.03 eV (about 1%) in a stack on Si that is 12 Å wide, and a Si vacancy's by 0.18 eV (about 5%) in one of 11 Å. The search for forms had one round unless the method says two, and it can miss a lower one, above all in a glass. After one round, a harder search put some charge over 0.1 eV lower in r²SCAN in 18 of 70 random defects, by 0.55 eV on average (19% of those formation energies) and up to 1.3. After two, a third round did so in 8 of 50 others, by 0.47 eV on average (23% of those formation energies) and up to 1.0. A state with fewer than two unpaired electrons had our DFT code's light search for lower electronic states, and its standard one lowered none of 180 such states. In 139 defects, VASP's r²SCAN levels on the same structures differed by 0.02 eV on average (0.8% of the first layer's HSE06 gap).", "notes": ["In HSE06 these atoms have left their sites in the clean stack, by up to 3.3 Å: in charge +5 and +4, N261, O109, O129 and Hf171; in charge +3, N261, O109 and Hf171. The energies and levels of such a charge include that rearrangement.", "In charge +5 the atoms ended in different forms in HSE06 and r²SCAN, so part of their difference is one of structure.", "In HSE06's charge +5 and +4 the stack has rebonded well beyond the defect, and an atom over 5 Å away has moved by over 1 Å. Its energy and levels include that rearrangement.", "A cell of twice the area moves HSE06's energy of charge +3 by +0.36 eV, so the values aren't converged to better than that.", "In a cell of twice the area, charge +2 relaxed to other bonds, which is part of its change there.", "In HSE06's charge +5 and +4 the atoms that have moved or rebonded reach nearly or right across the cell, so that form may need its own periodic images. ", "The defect may have further levels in its own layer's wider gap, since a charge whose orbital lies in the bands of amorphous In₃GaZn₂O₈ can't be kept on it here.", "In charge +5 it lies 3.1 Å into the amorphous HfO₂ from interface 1, amorphous In₃GaZn₂O₈ under amorphous HfO₂.", "In charge +4 it lies 3.1 Å into the amorphous HfO₂ from interface 1, amorphous In₃GaZn₂O₈ under amorphous HfO₂."], "conventions": "Edges, levels and orbitals count from each functional's own valence edge of amorphous In₃GaZn₂O₈, where that layer comes nearest to the defect. A formation energy has the Fermi level there, and exchanges atoms with N₂ molecules and O₂ molecules. Atoms keep their numbers in the clean stack. The near atoms' places count from the defect's centre, with z across the layers. Each is at its periodic image nearest that, so a bond may cross the cell's edge. An IAO charge is an atom's charge in our DFT code's intrinsic atomic orbitals. A distortion includes any shift of whole layers against each other, which so small a cell can exaggerate.", "the_site_in_the_clean_stack_in_HSE06": {"atoms": [{"atom": "O136", "bonds_angstrom": ["Zn 2.005", "Hf 2.010", "Hf 2.041"], "bond_angles_degrees": [102.1, 109.1, 145.4], "iao_charge": -0.88}]}, "band_edges_eV": {"HSE06": {"amorphous In₃GaZn₂O₈": {"valence": 0.0, "conduction": 2.26}, "amorphous HfO₂": {"valence": -0.43, "conduction": 5.12}}, "HISS": {"amorphous In₃GaZn₂O₈": {"valence": 0.0, "conduction": 3.19}, "amorphous HfO₂": {"valence": -0.48, "conduction": 5.88}}, "TASK": {"amorphous In₃GaZn₂O₈": {"valence": 0.0, "conduction": 2.07}, "amorphous HfO₂": {"valence": -0.61, "conduction": 4.71}}, "r²SCAN": {"amorphous In₃GaZn₂O₈": {"valence": 0.0, "conduction": 1.18}, "amorphous HfO₂": {"valence": -0.53, "conduction": 3.91}}}, "lowest held charges as the Fermi level rises through the gap of amorphous In₃GaZn₂O₈": {"HSE06": ["+5", "+4", "+1", "0", "−1"], "HISS": ["+5", "+4", "+1", "0", "−1"], "TASK": ["+5", "+3", "0", "−1"], "r²SCAN": ["+5", "+1", "0", "−1"]}, "charge_transition_levels": [{"charges": "+5/+4", "eV": {"HSE06": 1.39, "HISS": 1.74, "TASK": 0.71, "r²SCAN": 0.55}, "against amorphous In₃GaZn₂O₈": {"in the gap": ["HSE06", "HISS", "TASK", "r²SCAN"]}, "in_HSE06": {"both_charges_can_be_the_lowest": true, "mass_weighted_distortion_angstrom_root_u": 6.0, "from the edges of amorphous In₃GaZn₂O₈, eV": {"over_valence": 1.39, "under_conduction": 0.87}, "from the edges of amorphous HfO₂, eV": {"over_valence": 1.83, "under_conduction": 3.73}, "at the fixed atoms of charge +4": {"vertical_level_eV": -0.07, "relaxation_energy_eV": 1.46}}}, {"charges": "+5/+1", "eV": {"HSE06": 1.41, "HISS": 1.86, "TASK": 0.52, "r²SCAN": 0.49}, "against amorphous In₃GaZn₂O₈": {"in the gap": ["HSE06", "HISS", "TASK", "r²SCAN"]}}, {"charges": "+4/+3", "eV": {"HSE06": 1.73, "HISS": 2.18, "TASK": 0.09, "r²SCAN": 0.65}, "against amorphous In₃GaZn₂O₈": {"in the gap": ["HSE06", "HISS", "TASK", "r²SCAN"]}, "in_HSE06": {"both_charges_can_be_the_lowest": false, "mass_weighted_distortion_angstrom_root_u": 20.0, "note": "The two charges differ in their bonds, so the distortion and any relaxation energy include that rebonding, which may have a barrier.", "from the edges of amorphous In₃GaZn₂O₈, eV": {"over_valence": 1.73, "under_conduction": 0.54}, "from the edges of amorphous HfO₂, eV": {"over_valence": 2.16, "under_conduction": 3.39}}}, {"charges": "+4/+1", "eV": {"HSE06": 1.41, "HISS": 1.91, "TASK": 0.46, "r²SCAN": 0.47}, "against amorphous In₃GaZn₂O₈": {"in the gap": ["HSE06", "HISS", "TASK", "r²SCAN"]}, "in_HSE06": {"both_charges_can_be_the_lowest": true, "mass_weighted_distortion_angstrom_root_u": 35.1, "note": "The two charges differ in their bonds, so the distortion and any relaxation energy include that rebonding, which may have a barrier.", "from the edges of amorphous In₃GaZn₂O₈, eV": {"over_valence": 1.41, "under_conduction": 0.85}, "from the edges of amorphous HfO₂, eV": {"over_valence": 1.85, "under_conduction": 3.71}}}, {"charges": "+3/+2", "eV": {"HSE06": 1.24, "HISS": 1.79, "TASK": 0.75, "r²SCAN": 0.31}, "against amorphous In₃GaZn₂O₈": {"in the gap": ["HSE06", "HISS", "TASK", "r²SCAN"]}, "in_HSE06": {"both_charges_can_be_the_lowest": false, "mass_weighted_distortion_angstrom_root_u": 28.3, "note": "The two charges differ in their bonds, so the distortion and any relaxation energy include that rebonding, which may have a barrier.", "from the edges of amorphous In₃GaZn₂O₈, eV": {"over_valence": 1.24, "under_conduction": 1.02}, "from the edges of amorphous HfO₂, eV": {"over_valence": 1.67, "under_conduction": 3.88}, "eV in a cell of twice the area": 0.9}}, {"charges": "+2/+1", "eV": {"HSE06": 1.27, "HISS": 1.75, "TASK": 0.54, "r²SCAN": 0.45}, "against amorphous In₃GaZn₂O₈": {"in the gap": ["HSE06", "HISS", "TASK", "r²SCAN"]}, "in_HSE06": {"both_charges_can_be_the_lowest": false, "mass_weighted_distortion_angstrom_root_u": 8.6, "note": "The two charges differ in their bonds, so the distortion and any relaxation energy include that rebonding, which may have a barrier.", "from the edges of amorphous In₃GaZn₂O₈, eV": {"over_valence": 1.27, "under_conduction": 0.99}, "from the edges of amorphous HfO₂, eV": {"over_valence": 1.71, "under_conduction": 3.85}, "at the fixed atoms of charge +2": {"vertical_level_eV": 2.74, "relaxation_energy_eV": 1.46}, "at the fixed atoms of charge +1": {"vertical_level_eV": -0.07, "relaxation_energy_eV": 1.34}, "eV in a cell of twice the area": 1.26}}, {"charges": "+1/0", "eV": {"HSE06": 1.71, "HISS": 2.09, "TASK": 0.43, "r²SCAN": 0.63}, "against amorphous In₃GaZn₂O₈": {"in the gap": ["HSE06", "HISS", "TASK", "r²SCAN"]}, "in_HSE06": {"both_charges_can_be_the_lowest": true, "mass_weighted_distortion_angstrom_root_u": 9.3, "note": "The two charges differ in their bonds, so the distortion and any relaxation energy include that rebonding, which may have a barrier.", "from the edges of amorphous In₃GaZn₂O₈, eV": {"over_valence": 1.71, "under_conduction": 0.55}, "from the edges of amorphous HfO₂, eV": {"over_valence": 2.15, "under_conduction": 3.41}, "at the fixed atoms of charge 0": {"vertical_level_eV": -0.31, "relaxation_energy_eV": 2.02}, "eV in a cell of twice the area": 1.7}}, {"charges": "0/−1", "eV": {"HSE06": 1.93, "HISS": 2.56, "TASK": 1.03, "r²SCAN": 1.1}, "against amorphous In₃GaZn₂O₈": {"in the gap": ["HSE06", "HISS", "TASK", "r²SCAN"]}, "in_HSE06": {"both_charges_can_be_the_lowest": true, "mass_weighted_distortion_angstrom_root_u": 3.9, "from the edges of amorphous In₃GaZn₂O₈, eV": {"over_valence": 1.93, "under_conduction": 0.33}, "from the edges of amorphous HfO₂, eV": {"over_valence": 2.37, "under_conduction": 3.18}, "at the fixed atoms of charge −1": {"vertical_level_eV": 0.66, "relaxation_energy_eV": 1.27}, "eV in a cell of twice the area": 1.89}}], "U = E(q+1) + E(q−1) − 2E(q), in eV, by q": {"+4": {"HSE06": 0.33, "HISS": 0.45, "TASK": -0.61, "r²SCAN": 0.11}, "+3": {"HSE06": -0.49, "HISS": -0.4, "TASK": 0.65, "r²SCAN": -0.35}, "+2": {"HSE06": 0.03, "HISS": -0.04, "TASK": -0.21, "r²SCAN": 0.15}, "+1": {"HSE06": 0.44, "HISS": 0.35, "TASK": -0.11, "r²SCAN": 0.18}, "0": {"HSE06": 0.22, "HISS": 0.47, "TASK": 0.6, "r²SCAN": 0.47}}, "charge_states": [{"charge": "+5", "formation_energy_eV": {"HSE06": -2.27, "HISS": -4.39, "r²SCAN": 2.41}, "in_HSE06": {"net_spin_moment_mu_B": 0, "atoms": [{"atom": "N261", "bonds_angstrom": {"O129": 1.223, "O214": 1.241, "Hf173": 2.525}, "bond_angles_degrees": [112.1, 116.3, 131.2], "iao_charge": 0.35}, {"atom": "In2", "bonds_angstrom": {"O249": 2.077, "O90": 2.116, "O195": 2.124, "O78": 2.167, "O212": 2.27, "O218": 2.322}, "iao_charge": 1.19, "iao_charge_in_the_clean_stack": 1.17}, {"atom": "O91", "bonds_angstrom": {"Hf144": 1.947, "Hf147": 2.002}, "bond_angles_degrees": [125.4], "iao_charge": -0.76, "iao_charge_in_the_clean_stack": -0.8}, {"atom": "In5", "bonds_angstrom": {"O105": 2.01, "O250": 2.13, "O260": 2.148, "O218": 2.177, "O249": 2.26}, "iao_charge": 1.19, "iao_charge_in_the_clean_stack": 1.2}, {"atom": "O191", "bonds_angstrom": {"Ga11": 1.827, "Zn41": 1.958, "In26": 2.208}, "bond_angles_degrees": [99.9, 114.0, 118.9], "iao_charge": -0.95, "iao_charge_in_the_clean_stack": -0.92}, {"atom": "O195", "bonds_angstrom": {"Hf143": 2.04, "In2": 2.124, "In15": 2.234, "Hf144": 2.416}, "bond_angles_degrees": [91.3, 99.4, 100.9, 104.5, 106.7, 145.7], "iao_charge": -0.81, "iao_charge_in_the_clean_stack": -0.85}, {"atom": "In9", "bonds_angstrom": {"O65": 2.107, "O132": 2.122, "O83": 2.193, "O260": 2.195, "O121": 2.271, "O250": 2.285}, "iao_charge": 1.17, "iao_charge_in_the_clean_stack": 1.18}, {"atom": "O218", "bonds_angstrom": {"In15": 2.025, "Zn42": 2.097, "In5": 2.177, "In2": 2.322}, "bond_angles_degrees": [82.3, 88.1, 97.2, 101.0, 101.5, 161.5], "iao_charge": -0.92, "iao_charge_in_the_clean_stack": -0.91}], "new_bonds_angstrom": {"In2–O218": 2.32, "In5–O218": 2.18, "In5–O260": 2.15, "In15–O250": 2.27, "In21–O109": 2.18, "Zn55–O229": 2.15, "Zn60–O213": 2.24, "O90–Hf147": 2.32, "O128–Hf171": 2.27, "O129–Hf160": 2.38, "O129–Hf177": 2.82, "O129–N261": 1.22, "Hf144–O195": 2.42, "Hf171–O237": 2.05, "Hf173–N261": 2.53, "O214–N261": 1.24}, "broken_bonds_angstrom": {"In2–O91": 3.45, "In5–O191": 2.93, "In5–O195": 3.69, "In9–O218": 3.39, "Ga20–O218": 2.94, "Zn48–O90": 3.59, "O109–Hf147": 3.86, "O128–Hf144": 3.14, "O129–Hf143": 5.25, "O129–Hf159": 3.41, "O129–Hf171": 3.55, "O129–Hf179": 4.74, "O140–Hf179": 3.01, "Hf160–O214": 4.27, "Hf170–O229": 3.51, "Hf177–O214": 4.2}, "largest_move_of_a_host_atom_angstrom": {"within 5 Å": 3.07, "beyond": 1.18}, "localised_orbitals": [{"eV": 2.33, "spin": "both", "filling": 0.0, "share_on_the_near_atoms": 0.94, "largest_shares": {"N261": 0.44, "O129": 0.21, "O214": 0.18}}], "included_correction_for_periodic_images_eV": 1.21, "near_atoms_angstrom": {"N261": [-0.75, 0.08, 1.05], "O214": [-1.24, -0.42, 0.03], "O229": [1.87, -0.15, -0.39], "Zn55": [0.37, -0.43, -1.9], "Hf173": [1.19, 1.61, 0.55], "O89": [-0.7, 2.4, -0.04], "O129": [-1.35, -0.16, 2.1], "O64": [1.4, -0.86, 2.25], "O182": [-0.76, -2.01, -1.86], "O63": [-0.44, 1.21, -2.56], "Hf146": [2.62, -1.81, 0.85], "O210": [2.18, 2.2, -1.18], "Hf171": [-2.6, -2.02, -0.65], "O243": [0.29, 2.26, 2.48], "O84": [1.73, -2.88, -0.7], "Hf147": [-1.9, 2.53, -1.82], "Hf143": [0.13, -3.96, -1.2], "O109": [-3.83, -0.8, -1.48], "Zn41": [2.84, -2.77, -2.37], "In15": [-1.48, -2.47, -3.78], "O91": [-1.91, 4.48, -1.38], "O250": [0.3, -1.68, -4.95], "O195": [-0.91, -4.44, -2.89], "O90": [-1.51, 3.36, -3.95], "O132": [-0.87, 0.93, -5.58], "O191": [2.26, -4.0, -3.79], "O78": [0.95, 4.37, -4.37], "Hf144": [-3.09, -5.19, -2.16], "Ga11": [1.94, 5.3, -3.2], "O218": [-1.5, -3.6, -5.46], "In9": [-0.45, -0.7, -6.88], "O121": [1.78, -0.35, -6.73], "In5": [0.57, -3.45, -6.11], "In2": [-1.0, 5.3, -4.6], "In26": [3.87, -3.66, -5.26], "O212": [-3.22, 5.47, -4.19], "O83": [-2.57, -1.04, -7.34], "O105": [2.28, -4.39, -6.58], "O260": [-0.19, -2.6, -7.94], "O65": [-0.37, 0.64, -8.5], "O249": [-0.39, -5.44, -6.57], "Zn42": [-1.79, -4.2, -7.45]}}, "higher_forms_without_the_electronic_search": {"r²SCAN": [{"eV_higher": 0.05, "net_spin_moment_mu_B": 0, "new_bonds_angstrom": {"In2–O218": 2.31, "In5–O218": 2.19, "In5–O260": 2.17, "In15–O250": 2.27, "In21–O109": 2.19, "Zn55–O229": 2.14, "Zn60–O213": 2.22, "O90–Hf147": 2.3, "O128–Hf171": 2.29, "O129–Hf160": 2.37, "O129–Hf177": 2.79, "O129–N261": 1.24, "Hf144–O195": 2.4, "Hf171–O237": 2.05, "Hf173–N261": 2.5, "O214–N261": 1.25}, "broken_bonds_angstrom": {"In2–O91": 3.49, "In5–O191": 2.86, "In5–O195": 3.68, "Ga20–O218": 2.92, "Zn48–O90": 3.64, "O109–Hf147": 3.86, "O128–Hf144": 3.13, "O129–Hf143": 5.27, "O129–Hf159": 3.42, "O129–Hf171": 3.55, "O129–Hf179": 4.75, "O140–Hf179": 3.0, "Hf160–O214": 4.28, "Hf170–O229": 3.52, "Hf177–O214": 4.2}}]}}, {"charge": "+4", "formation_energy_eV": {"HSE06": -0.88, "HISS": -2.65, "r²SCAN": 2.95}, "in_HSE06": {"net_spin_moment_mu_B": 1, "atoms": [{"atom": "N261", "bonds_angstrom": {"O214": 1.308, "O129": 1.335, "Hf173": 2.43}, "bond_angles_degrees": [112.1, 115.6, 130.7], "iao_charge": 0.12}, {"atom": "In2", "bonds_angstrom": {"O249": 2.078, "O90": 2.104, "O195": 2.108, "O78": 2.175, "O212": 2.267, "O218": 2.364}, "iao_charge": 1.19, "iao_charge_in_the_clean_stack": 1.17}, {"atom": "O91", "bonds_angstrom": {"Hf144": 1.935, "Hf147": 1.995}, "bond_angles_degrees": [129.3], "iao_charge": -0.74, "iao_charge_in_the_clean_stack": -0.8}, {"atom": "In5", "bonds_angstrom": {"O105": 2.014, "O250": 2.124, "O260": 2.159, "O218": 2.173, "O249": 2.253}, "iao_charge": 1.19, "iao_charge_in_the_clean_stack": 1.2}, {"atom": "O191", "bonds_angstrom": {"Ga11": 1.83, "Zn41": 1.964, "In26": 2.197}, "bond_angles_degrees": [99.5, 114.0, 119.5], "iao_charge": -0.95, "iao_charge_in_the_clean_stack": -0.92}, {"atom": "O195", "bonds_angstrom": {"Hf143": 2.037, "In2": 2.108, "In15": 2.213, "Hf144": 2.499}, "bond_angles_degrees": [89.9, 96.6, 102.4, 104.6, 105.3, 147.1], "iao_charge": -0.81, "iao_charge_in_the_clean_stack": -0.85}, {"atom": "In9", "bonds_angstrom": {"O65": 2.112, "O132": 2.115, "O260": 2.19, "O83": 2.197, "O250": 2.276, "O121": 2.278}, "iao_charge": 1.17, "iao_charge_in_the_clean_stack": 1.18}, {"atom": "O218", "bonds_angstrom": {"In15": 2.035, "Zn42": 2.079, "In5": 2.173, "In2": 2.364}, "bond_angles_degrees": [82.9, 87.2, 96.5, 99.6, 101.6, 163.5], "iao_charge": -0.93, "iao_charge_in_the_clean_stack": -0.91}], "new_bonds_angstrom": {"In2–O218": 2.36, "In5–O218": 2.17, "In5–O260": 2.16, "In15–O250": 2.3, "In21–O109": 2.13, "Zn55–O229": 2.12, "Zn60–O213": 2.23, "O90–Hf147": 2.36, "O128–Hf171": 2.3, "O129–Hf160": 2.24, "O129–Hf177": 2.37, "O129–N261": 1.34, "Hf144–O195": 2.5, "Hf171–O237": 2.13, "Hf173–N261": 2.43, "O214–N261": 1.31}, "broken_bonds_angstrom": {"In2–O91": 3.33, "In5–O191": 2.93, "In5–O195": 3.62, "In9–O218": 3.36, "Ga20–O218": 2.91, "Zn48–O90": 3.53, "O109–Hf147": 3.9, "O128–Hf144": 3.15, "O129–Hf143": 5.46, "O129–Hf159": 3.56, "O129–Hf171": 3.58, "O129–Hf179": 4.84, "O140–Hf179": 3.03, "Hf160–O214": 4.23, "Hf170–O229": 3.56, "Hf177–O214": 3.78}, "largest_move_of_a_host_atom_angstrom": {"within 5 Å": 3.3, "beyond": 1.13}, "hirshfeld_spins": {"N261": 0.56, "O214": 0.16, "O129": 0.15}, "hyperfine_couplings_MHz": [{"atom": "N261", "isotope": "N-14", "isotropic": 48.8, "principal_values": [7.9, 8.9, 129.7]}, {"atom": "O129", "isotope": "O-17", "isotropic": -21.9, "principal_values": [-72.9, 2.3, 4.8]}, {"atom": "O214", "isotope": "O-17", "isotropic": -14.7, "principal_values": [-66.7, 9.9, 12.6]}, {"atom": "Hf177", "isotope": "Hf-177", "isotropic": 15.4, "principal_values": [14.3, 14.6, 17.4]}], "localised_orbitals": [{"eV": 0.52, "spin": "up", "filling": 1.0, "share_on_the_near_atoms": 0.95, "largest_shares": {"N261": 0.44, "O129": 0.2, "O214": 0.2}}, {"eV": 3.81, "spin": "down", "filling": 0.0, "share_on_the_near_atoms": 0.81, "largest_shares": {"N261": 0.4, "O214": 0.11, "O129": 0.1}}], "included_correction_for_periodic_images_eV": 0.72, "near_atoms_angstrom": {"N261": [-0.82, 0.16, 1.09], "O214": [-1.47, -0.3, 0.05], "O229": [1.83, -0.16, -0.39], "Zn55": [0.33, -0.41, -1.86], "Hf173": [1.11, 1.56, 0.58], "O89": [-0.69, 2.49, -0.09], "O129": [-1.5, 0.0, 2.23], "O64": [1.41, -0.84, 2.29], "O182": [-0.75, -2.0, -1.85], "O63": [-0.45, 1.22, -2.57], "O210": [2.14, 2.19, -1.14], "Hf171": [-2.58, -1.92, -0.6], "Hf146": [2.61, -1.81, 0.87], "O243": [0.29, 2.25, 2.48], "O84": [1.74, -2.88, -0.69], "Hf147": [-1.91, 2.53, -1.81], "Hf143": [0.12, -3.93, -1.2], "O109": [-3.9, -0.82, -1.49], "Zn41": [2.82, -2.76, -2.36], "In15": [-1.51, -2.47, -3.76], "O91": [-1.93, 4.5, -1.48], "O250": [0.29, -1.67, -4.95], "O195": [-0.88, -4.41, -2.91], "O90": [-1.51, 3.34, -3.99], "O132": [-0.88, 0.92, -5.59], "O191": [2.25, -4.0, -3.77], "O78": [0.95, 4.38, -4.37], "Hf144": [-3.14, -5.15, -2.16], "Ga11": [1.91, 5.3, -3.17], "O218": [-1.53, -3.57, -5.47], "In9": [-0.46, -0.71, -6.87], "O121": [1.78, -0.35, -6.73], "In5": [0.55, -3.45, -6.09], "In2": [-1.01, 5.3, -4.57], "In26": [3.86, -3.66, -5.23], "O212": [-3.24, 5.48, -4.19], "O83": [-2.58, -1.05, -7.35], "O105": [2.27, -4.39, -6.57], "O260": [-0.19, -2.6, -7.94], "O249": [-0.4, -5.44, -6.54], "O65": [-0.37, 0.63, -8.5], "Zn42": [-1.81, -4.2, -7.43]}}, "higher_forms_without_the_electronic_search": {"HSE06": [{"eV_higher": 0.16, "net_spin_moment_mu_B": 1, "new_bonds_angstrom": {"In2–O218": 2.3, "In5–O218": 2.16, "In5–O260": 2.18, "In15–O250": 2.34, "In21–O109": 2.17, "Zn55–O229": 2.08, "Zn60–O213": 2.2, "O88–Hf179": 2.62, "O90–Hf147": 2.36, "O128–Hf171": 2.26, "O129–N261": 1.32, "Hf144–O195": 2.39, "Hf171–O237": 2.18, "Hf171–N261": 2.25, "O214–N261": 1.33}, "broken_bonds_angstrom": {"In2–O91": 3.53, "In5–O191": 2.84, "In5–O195": 3.66, "In9–O218": 3.4, "Ga20–O218": 2.97, "Zn48–O90": 3.61, "O109–Hf147": 3.76, "O129–Hf143": 3.29, "O129–Hf179": 3.57, "O140–Hf179": 3.1, "Hf170–O229": 3.55, "Hf171–O214": 3.41}}], "r²SCAN": [{"eV_higher": 0.09, "net_spin_moment_mu_B": 1, "new_bonds_angstrom": {"In2–O218": 2.29, "In5–O218": 2.17, "In5–O260": 2.2, "In21–O109": 2.19, "Zn55–O229": 2.07, "Zn60–O213": 2.18, "O88–Hf179": 2.64, "O90–Hf147": 2.33, "O128–Hf171": 2.26, "O129–N261": 1.34, "Hf144–O195": 2.36, "Hf171–O237": 2.18, "Hf171–N261": 2.25, "O214–N261": 1.34}, "broken_bonds_angstrom": {"In2–O91": 3.63, "In5–O191": 2.76, "In5–O195": 3.66, "Ga20–O218": 2.95, "Zn48–O90": 3.69, "O109–Hf147": 3.75, "O129–Hf143": 3.27, "O129–Hf179": 3.57, "O140–Hf179": 3.09, "Hf170–O229": 3.56, "Hf171–O214": 3.4}}, {"eV_higher": 0.24, "net_spin_moment_mu_B": 1, "new_bonds_angstrom": {"In5–O260": 2.17, "In15–O250": 2.25, "In21–O109": 2.26, "Zn55–O229": 2.07, "Zn60–O213": 2.07, "O88–Hf179": 2.64, "O128–Hf171": 2.37, "O129–N261": 1.34, "Hf144–O195": 2.62, "Hf171–O237": 2.16, "Hf171–N261": 2.28, "O214–N261": 1.35}, "broken_bonds_angstrom": {"In2–O91": 2.78, "In5–O191": 2.98, "In5–O195": 3.48, "O109–Hf147": 3.55, "O129–Hf143": 3.32, "O129–Hf179": 3.52, "O140–Hf179": 3.1, "Hf170–O229": 3.61, "Hf171–O214": 3.44}}, {"eV_higher": 0.6, "net_spin_moment_mu_B": 1, "new_bonds_angstrom": {"In5–O260": 2.18, "In15–O250": 2.23, "Zn55–O229": 2.12, "Zn60–O213": 2.08, "O129–N261": 1.39, "Hf144–O195": 2.43, "Hf159–N261": 2.3, "Hf171–O237": 2.09, "O214–N261": 1.3}, "broken_bonds_angstrom": {"In5–O191": 2.94, "In5–O195": 3.57, "In15–O237": 2.51, "Zn42–O260": 2.37, "O129–Hf159": 3.13, "Hf160–O214": 3.76, "Hf163–O232": 3.0, "Hf170–O229": 3.55, "Hf177–O214": 4.03}}, {"eV_higher": 0.95, "net_spin_moment_mu_B": 1, "new_bonds_angstrom": {"In5–O260": 2.17, "In15–O250": 2.25, "Zn55–O229": 2.14, "Zn60–O213": 2.09, "Hf144–O195": 2.34, "Hf171–O237": 2.03, "Hf171–N261": 2.44, "O214–N261": 1.16}, "broken_bonds_angstrom": {"In5–O191": 2.9, "In5–O195": 3.68, "In15–O237": 2.52, "Zn42–O260": 2.39, "O129–Hf159": 3.34, "Hf170–O229": 3.55, "Hf171–O214": 3.19}}, {"eV_higher": 1.0, "net_spin_moment_mu_B": 1, "new_bonds_angstrom": {"In5–O260": 2.16, "In15–O250": 2.23, "In21–O109": 2.29, "Zn55–O229": 2.1, "Zn60–O213": 2.11, "Hf144–O195": 2.47, "Hf171–O237": 2.0, "Hf171–N261": 2.41, "O214–N261": 1.16}, "broken_bonds_angstrom": {"In5–O191": 2.98, "In5–O195": 3.65, "In15–O237": 2.55, "Zn42–O260": 2.43, "O109–Hf147": 3.39, "O129–Hf159": 3.36, "O140–Hf179": 2.89, "Hf163–O232": 2.86, "Hf170–O229": 3.55, "Hf171–O214": 3.24}}]}}, {"charge": "+3", "formation_energy_eV": {"HSE06": 0.84, "HISS": -0.46, "r²SCAN": 3.61}, "in_HSE06": {"net_spin_moment_mu_B": 2, "atoms": [{"atom": "N261", "bonds_angstrom": {"O214": 1.235, "Hf171": 2.29}, "bond_angles_degrees": [129.9], "iao_charge": -0.13}, {"atom": "O214", "bonds_angstrom": {"N261": 1.235, "Hf177": 2.434, "Hf160": 2.529}, "bond_angles_degrees": [82.1, 120.3, 137.5], "iao_charge": -0.3, "iao_charge_in_the_clean_stack": -0.8}, {"atom": "In5", "bonds_angstrom": {"O105": 2.024, "O250": 2.054, "O249": 2.088, "O260": 2.155, "O218": 2.444}, "iao_charge": 1.19, "iao_charge_in_the_clean_stack": 1.2}, {"atom": "O191", "bonds_angstrom": {"Ga11": 1.813, "Zn41": 1.946, "In26": 2.165}, "bond_angles_degrees": [104.1, 111.2, 122.7], "iao_charge": -0.95, "iao_charge_in_the_clean_stack": -0.92}, {"atom": "O195", "bonds_angstrom": {"Hf143": 2.081, "In2": 2.145, "In15": 2.152, "Hf144": 2.471}, "bond_angles_degrees": [85.3, 93.6, 103.1, 108.9, 110.7, 139.6], "iao_charge": -0.8, "iao_charge_in_the_clean_stack": -0.85}, {"atom": "In9", "bonds_angstrom": {"O132": 2.053, "O65": 2.097, "O260": 2.141, "O83": 2.178, "O121": 2.3}, "iao_charge": 1.17, "iao_charge_in_the_clean_stack": 1.18}, {"atom": "O218", "bonds_angstrom": {"Zn42": 2.017, "In15": 2.058, "Ga20": 2.111, "In5": 2.444}, "bond_angles_degrees": [79.7, 92.3, 97.5, 99.0, 153.1, 157.2], "iao_charge": -0.94, "iao_charge_in_the_clean_stack": -0.91}, {"atom": "Zn42", "bonds_angstrom": {"O235": 1.895, "O218": 2.017, "O112": 2.051, "O249": 2.061}, "bond_angles_degrees": [76.6, 81.1, 96.4, 106.8, 135.7, 171.9], "iao_charge": 1.53, "iao_charge_in_the_clean_stack": 1.53}], "new_bonds_angstrom": {"In5–O260": 2.15, "In15–O250": 2.26, "In21–O109": 2.19, "Zn55–O229": 2.08, "Zn60–O213": 2.12, "Hf144–O195": 2.47, "Hf171–O237": 2.1, "Hf171–N261": 2.29, "O214–N261": 1.24}, "broken_bonds_angstrom": {"In5–O191": 2.99, "In5–O195": 3.64, "In9–O218": 2.88, "Zn42–O260": 2.5, "O109–Hf147": 3.49, "O129–Hf159": 3.35, "Hf170–O229": 3.54, "Hf171–O214": 3.22}, "largest_move_of_a_host_atom_angstrom": {"within 5 Å": 1.59, "beyond": 0.93}, "hirshfeld_spins": {"N261": 1.17, "O214": 0.55}, "hyperfine_couplings_MHz": [{"atom": "O214", "isotope": "O-17", "isotropic": -26.4, "principal_values": [-60.1, -42.1, 23.0]}, {"atom": "N261", "isotope": "N-14", "isotropic": 27.0, "principal_values": [-9.5, 42.6, 47.8]}, {"atom": "Hf171", "isotope": "Hf-177", "isotropic": 26.3, "principal_values": [22.6, 23.4, 32.8]}, {"atom": "Hf177", "isotope": "Hf-177", "isotropic": 9.3, "principal_values": [8.1, 8.2, 11.4]}], "localised_orbitals": [{"eV": -0.83, "spin": "up", "filling": 1.0, "share_on_the_near_atoms": 0.62, "largest_shares": {"N261": 0.34, "O214": 0.21}}, {"eV": -0.4, "spin": "up", "filling": 1.0, "share_on_the_near_atoms": 0.9, "largest_shares": {"N261": 0.47, "O214": 0.3}}, {"eV": 3.02, "spin": "down", "filling": 0.0, "share_on_the_near_atoms": 0.9, "largest_shares": {"N261": 0.48, "O214": 0.21}}, {"eV": 3.49, "spin": "down", "filling": 0.0, "share_on_the_near_atoms": 0.77, "largest_shares": {"N261": 0.41, "O214": 0.18, "Hf171": 0.07}}], "included_correction_for_periodic_images_eV": 0.54, "near_atoms_angstrom": {"O229": [1.81, -0.14, -0.4], "N261": [-1.64, -0.31, 0.84], "Zn55": [0.44, -0.5, -1.93], "Hf173": [1.2, 1.63, 0.52], "O89": [-0.7, 2.31, -0.04], "O64": [1.3, -0.8, 2.21], "O214": [-1.74, -0.18, 2.07], "O182": [-0.8, -1.94, -1.78], "O63": [-0.47, 1.12, -2.61], "Hf171": [-2.54, -1.89, -0.55], "Hf146": [2.54, -1.83, 0.83], "O243": [0.28, 2.24, 2.42], "O210": [2.18, 2.2, -1.19], "O129": [-1.14, -3.18, 0.51], "O84": [1.68, -2.92, -0.67], "Hf147": [-1.94, 2.27, -1.75], "O109": [-3.75, -0.7, -1.49], "Hf160": [-0.56, 1.08, 3.92], "Hf143": [-0.02, -4.03, -1.02], "Zn41": [2.84, -2.85, -2.29], "In15": [-1.45, -2.48, -3.75], "Hf177": [-3.7, 0.9, 3.04], "O250": [0.41, -1.79, -4.81], "O195": [-0.83, -4.37, -2.91], "O132": [-0.78, 0.69, -5.54], "O191": [2.39, -4.04, -3.77], "Hf144": [-2.94, -5.29, -2.0], "Ga11": [1.98, 5.3, -3.17], "O218": [-1.76, -3.02, -5.71], "In2": [-0.98, 5.07, -4.37], "O121": [1.81, -0.44, -6.72], "In5": [0.62, -3.38, -6.09], "In9": [-0.46, -0.77, -6.94], "Ga20": [-3.59, -2.02, -6.04], "In26": [3.94, -3.67, -5.23], "O83": [-2.56, -1.04, -7.44], "O249": [-0.37, -5.21, -6.24], "O105": [2.29, -4.44, -6.53], "O260": [-0.06, -2.6, -7.98], "O65": [-0.37, 0.65, -8.48], "Zn42": [-1.84, -4.24, -7.31], "O112": [-3.8, -3.75, -7.0], "O235": [-2.12, -5.24, -8.89]}}, "change of HSE06's formation energy in a cell of twice the area, eV": 0.36, "higher_forms_without_the_electronic_search": {"HSE06": [{"eV_higher": 0.14, "net_spin_moment_mu_B": 2, "new_bonds_angstrom": {"In5–O260": 2.16, "In15–O250": 2.27, "Zn55–O229": 2.13, "Zn60–O213": 2.1, "Hf144–O195": 2.35, "Hf171–O237": 2.1, "Hf171–N261": 2.34, "O214–N261": 1.24}, "broken_bonds_angstrom": {"In5–O191": 2.97, "In5–O195": 3.68, "In9–O218": 2.86, "Zn42–O260": 2.49, "O129–Hf159": 3.33, "Hf170–O229": 3.54, "Hf171–O214": 3.28}}], "r²SCAN": [{"eV_higher": 0.13, "net_spin_moment_mu_B": 2, "new_bonds_angstrom": {"In5–O260": 2.2, "In15–O250": 2.27, "Zn55–O229": 2.12, "Zn60–O213": 2.09, "O128–Hf172": 2.82, "Hf144–O195": 2.35, "Hf171–O237": 2.11, "Hf171–N261": 2.34, "O214–N261": 1.25}, "broken_bonds_angstrom": {"In5–O191": 2.86, "In5–O195": 3.65, "O129–Hf159": 3.27, "Hf170–O229": 3.55, "Hf171–O214": 3.26}}, {"eV_higher": 0.46, "net_spin_moment_mu_B": 0, "new_bonds_angstrom": {"In2–O218": 2.24, "In5–O218": 2.25, "In5–O260": 2.2, "In21–O109": 2.1, "Zn55–O229": 2.11, "Zn60–O213": 2.07, "O128–Hf171": 2.47, "O129–Hf160": 2.24, "O129–Hf177": 2.2, "O129–N261": 1.51, "Hf144–O195": 2.41, "Hf147–O214": 2.34, "Hf171–O237": 2.3, "Hf173–N261": 2.65, "O214–N261": 1.44}, "broken_bonds_angstrom": {"In2–O91": 3.27, "In5–O191": 2.85, "In5–O195": 3.7, "Ga20–O218": 2.91, "O109–Hf147": 3.54, "O128–Hf144": 3.2, "O129–Hf143": 5.45, "O129–Hf159": 3.63, "O129–Hf171": 3.27, "O129–Hf179": 4.78, "O140–Hf179": 2.92, "Hf160–O214": 4.36, "Hf170–O229": 3.62, "Hf177–O214": 3.47}}, {"eV_higher": 0.5, "net_spin_moment_mu_B": 0, "new_bonds_angstrom": {"In5–O260": 2.22, "In15–O250": 2.32, "Zn55–O229": 2.2, "Zn60–O213": 2.09, "Hf144–O195": 2.35, "Hf171–O237": 2.25, "Hf171–N261": 2.35, "Hf173–N261": 2.41, "O214–N261": 1.24}, "broken_bonds_angstrom": {"In5–O191": 2.82, "In5–O195": 3.61, "O129–Hf159": 3.02, "Hf160–O214": 2.96, "Hf170–O229": 3.47, "Hf177–O214": 3.11}}, {"eV_higher": 0.62, "net_spin_moment_mu_B": 0, "new_bonds_angstrom": {"In5–O260": 2.18, "In15–O250": 2.28, "In21–O109": 2.27, "Zn55–O229": 2.1, "Zn60–O213": 2.08, "O64–Hf173": 2.49, "O128–Hf171": 2.39, "O129–N261": 1.44, "Hf144–O195": 2.72, "Hf171–O237": 2.38, "Hf171–N261": 2.32, "Hf173–N261": 2.69, "O214–N261": 1.49}, "broken_bonds_angstrom": {"In2–O91": 2.68, "In5–O191": 3.03, "In5–O195": 3.4, "O109–Hf147": 3.48, "O129–Hf143": 3.3, "O129–Hf179": 3.54, "O140–Hf179": 2.94, "Hf170–O229": 3.6, "Hf171–O214": 3.23}}, {"eV_higher": 0.75, "net_spin_moment_mu_B": 2, "new_bonds_angstrom": {"In5–O218": 2.19, "Zn55–O250": 2.1, "O64–N261": 1.27, "O92–Hf180": 2.5, "Hf144–O195": 2.48, "Hf171–N261": 2.38, "Hf173–N261": 2.37}, "broken_bonds_angstrom": {"In5–O195": 3.12, "In9–O250": 2.86, "Ga20–O218": 2.45, "O64–Hf180": 3.1}}]}}, {"charge": "+2", "formation_energy_eV": {"HSE06": 2.08, "HISS": 1.32, "r²SCAN": 3.91}, "in_HSE06": {"net_spin_moment_mu_B": 1, "atoms": [{"atom": "N261", "bonds_angstrom": {"O109": 1.346, "Hf171": 2.173, "Zn55": 2.253, "Hf173": 2.265}, "bond_angles_degrees": [69.2, 94.1, 99.5, 109.6, 128.4, 145.2], "iao_charge": -0.43}, {"atom": "O109", "bonds_angstrom": {"N261": 1.346, "Hf171": 2.113, "Hf147": 2.325}, "bond_angles_degrees": [74.2, 114.3, 171.3], "iao_charge": -0.39, "iao_charge_in_the_clean_stack": -0.95}, {"atom": "In5", "bonds_angstrom": {"O250": 2.017, "O105": 2.053, "O249": 2.067, "O260": 2.426, "O191": 2.461}, "iao_charge": 1.19, "iao_charge_in_the_clean_stack": 1.2}, {"atom": "O195", "bonds_angstrom": {"In2": 2.131, "In15": 2.138, "Hf143": 2.139, "Hf144": 2.549}, "bond_angles_degrees": [84.2, 89.7, 94.5, 104.9, 114.3, 140.8], "iao_charge": -0.83, "iao_charge_in_the_clean_stack": -0.85}, {"atom": "Zn60", "bonds_angstrom": {"O72": 1.918, "O259": 1.924, "O242": 2.03, "O213": 2.219}, "bond_angles_degrees": [72.3, 83.3, 101.0, 103.6, 170.4, 175.0], "iao_charge": 1.5, "iao_charge_in_the_clean_stack": 1.52}, {"atom": "Hf170", "bonds_angstrom": {"O72": 2.004, "O252": 2.013, "O139": 2.11, "O137": 2.139, "O255": 2.182, "O239": 2.269}, "iao_charge": 1.56, "iao_charge_in_the_clean_stack": 1.55}, {"atom": "O229", "bonds_angstrom": {"Hf161": 2.113, "Hf146": 2.12, "Hf173": 2.138}, "bond_angles_degrees": [104.2, 122.1, 133.6], "iao_charge": -0.8, "iao_charge_in_the_clean_stack": -0.8}], "new_bonds_angstrom": {"In5–O260": 2.43, "Zn55–N261": 2.25, "Zn60–O213": 2.22, "O109–N261": 1.35, "Hf144–O195": 2.55, "Hf171–N261": 2.17, "Hf173–N261": 2.26}, "broken_bonds_angstrom": {"In5–O195": 3.29, "Zn60–O109": 3.51, "Hf170–O229": 2.96}, "largest_move_of_a_host_atom_angstrom": {"within 5 Å": 1.08, "beyond": 0.58}, "hirshfeld_spins": {"N261": 0.53, "O109": 0.27}, "hyperfine_couplings_MHz": [{"atom": "O109", "isotope": "O-17", "isotropic": -28.5, "principal_values": [-126.0, 18.5, 22.0]}, {"atom": "N261", "isotope": "N-14", "isotropic": 21.2, "principal_values": [-11.7, -9.5, 84.8]}, {"atom": "Hf173", "isotope": "Hf-177", "isotropic": 11.1, "principal_values": [8.1, 8.7, 16.4]}, {"atom": "O182", "isotope": "O-17", "isotropic": -5.5, "principal_values": [-16.0, -0.5, 0.0]}], "localised_orbitals": [{"eV": -0.63, "spin": "up", "filling": 1.0, "share_on_the_near_atoms": 0.8, "largest_shares": {"N261": 0.37, "O109": 0.2}}, {"eV": -0.53, "spin": "down", "filling": 1.0, "share_on_the_near_atoms": 0.68, "largest_shares": {"N261": 0.36, "O109": 0.14}}, {"eV": 2.43, "spin": "down", "filling": 0.0, "share_on_the_near_atoms": 0.94, "largest_shares": {"N261": 0.45, "O109": 0.23, "Zn55": 0.07}}], "included_correction_for_periodic_images_eV": 0.2, "near_atoms_angstrom": {"N261": [-0.42, 0.15, -0.04], "O109": [-1.68, 0.44, -0.42], "Hf173": [1.25, 1.59, 0.48], "Zn55": [0.24, -0.44, -2.11], "Hf171": [-1.81, -1.33, 0.73], "O229": [2.4, -0.04, -0.26], "O182": [-0.88, -1.96, -1.66], "O64": [1.37, -0.87, 2.19], "O89": [-0.6, 2.8, -0.11], "O214": [-1.8, -0.26, 2.36], "O63": [-0.48, 1.29, -2.71], "O129": [-0.61, -2.91, 1.0], "O243": [0.28, 2.14, 2.35], "Hf146": [2.67, -1.84, 0.84], "O210": [2.14, 2.24, -1.27], "O84": [1.75, -2.8, -0.67], "Hf147": [-1.89, 2.4, -1.65], "O139": [2.87, 1.52, 1.94], "Hf161": [3.15, 0.65, -2.11], "Hf143": [-0.01, -3.81, -1.0], "O242": [-3.7, 2.53, -0.67], "In15": [-1.79, -2.46, -3.55], "O239": [4.12, -0.68, 2.12], "O255": [-4.53, -0.09, 1.35], "O259": [-3.23, 1.69, -3.12], "O72": [4.84, 0.65, -0.88], "Hf170": [4.75, 1.21, 1.04], "O250": [0.41, -1.59, -4.83], "O195": [-0.84, -4.26, -2.92], "Zn60": [-4.71, 1.32, -1.95], "O137": [4.44, 3.06, 0.02], "O252": [-4.86, 2.3, 2.0], "O191": [2.17, -3.96, -3.89], "O213": [5.02, 0.06, -3.26], "Hf144": [-3.06, -5.09, -1.98], "In5": [0.63, -3.39, -5.72], "In2": [-1.06, 5.11, -4.28], "O249": [-0.42, -5.12, -6.15], "O105": [2.22, -4.35, -6.59], "O260": [-0.14, -2.65, -7.9]}}, "change of HSE06's formation energy in a cell of twice the area, eV": 0.02, "higher_forms_without_the_electronic_search": {"HSE06": [{"eV_higher": 0.07, "net_spin_moment_mu_B": 1, "new_bonds_angstrom": {"In5–O218": 2.15, "Zn55–O250": 2.1, "O64–N261": 1.37, "O92–Hf180": 2.51, "Hf144–O195": 2.64, "Hf171–N261": 2.23, "Hf173–N261": 2.23}, "broken_bonds_angstrom": {"In5–O195": 2.85, "In9–O250": 2.9, "Ga20–O218": 2.63, "O64–Hf180": 3.1}}], "r²SCAN": [{"eV_higher": 0.05, "net_spin_moment_mu_B": 1, "new_bonds_angstrom": {"In5–O218": 2.18, "Zn55–O250": 2.11, "O64–N261": 1.39, "O92–Hf180": 2.51, "Hf144–O195": 2.59, "Hf171–N261": 2.22, "Hf173–N261": 2.22}, "broken_bonds_angstrom": {"In5–O195": 2.95, "In9–O250": 2.89, "Ga20–O218": 2.53, "O64–Hf180": 3.08}}, {"eV_higher": 0.14, "net_spin_moment_mu_B": 1, "new_bonds_angstrom": {"In5–O260": 2.35, "Zn55–O229": 2.17, "Zn60–O213": 2.08, "O109–N261": 1.36, "Hf144–O195": 2.62, "Hf147–N261": 2.24, "Hf171–N261": 2.1}, "broken_bonds_angstrom": {"In5–O191": 2.55, "In5–O195": 3.31, "O109–Hf147": 3.19, "Hf170–O229": 3.53}}, {"eV_higher": 0.24, "net_spin_moment_mu_B": 1, "new_bonds_angstrom": {"In5–O260": 2.26, "In21–O109": 2.3, "Zn55–O229": 2.15, "Zn60–O213": 2.13, "Hf144–O195": 2.62, "Hf171–N261": 2.16, "Hf173–N261": 2.37, "O214–N261": 1.38}, "broken_bonds_angstrom": {"In5–O191": 2.77, "In5–O195": 3.41, "O109–Hf147": 3.46, "O129–Hf159": 3.02, "Hf170–O229": 3.46}}, {"eV_higher": 0.91, "net_spin_moment_mu_B": 1, "new_bonds_angstrom": {"In5–O218": 2.16, "Zn55–O250": 2.07, "O64–Hf160": 2.41, "O64–N261": 1.39, "Hf144–O195": 2.57, "Hf146–N261": 2.37, "Hf171–N261": 2.64, "Hf173–N261": 2.37}, "broken_bonds_angstrom": {"In5–O195": 2.98, "In9–O250": 2.97, "Ga19–O76": 2.45, "Ga20–O218": 2.56, "O64–Hf146": 2.85}}]}}, {"charge": "+1", "formation_energy_eV": {"HSE06": 3.36, "HISS": 3.07, "r²SCAN": 4.37}, "in_HSE06": {"net_spin_moment_mu_B": 0, "atoms": [{"atom": "N261", "bonds_angstrom": {"O109": 1.494, "Zn55": 2.001, "Hf171": 2.135, "Hf173": 2.139}, "bond_angles_degrees": [65.9, 96.6, 104.9, 109.7, 126.6, 141.4], "iao_charge": -0.71}, {"atom": "Zn60", "bonds_angstrom": {"O72": 1.897, "O259": 1.907, "O242": 2.027, "O213": 2.248}, "bond_angles_degrees": [71.8, 83.7, 101.8, 103.0, 170.8, 173.8], "iao_charge": 1.5, "iao_charge_in_the_clean_stack": 1.52}, {"atom": "O109", "bonds_angstrom": {"N261": 1.494, "Hf171": 2.046, "Hf147": 2.214}, "bond_angles_degrees": [72.3, 111.4, 176.2], "iao_charge": -0.52, "iao_charge_in_the_clean_stack": -0.95}], "new_bonds_angstrom": {"Zn55–N261": 2.0, "Zn60–O213": 2.25, "O109–N261": 1.49, "Hf171–N261": 2.14, "Hf173–N261": 2.14}, "broken_bonds_angstrom": {"Zn60–O109": 3.46}, "largest_move_of_a_host_atom_angstrom": {"within 5 Å": 1.05, "beyond": 0.15}, "localised_orbitals": [{"eV": -0.44, "spin": "both", "filling": 1.0, "share_on_the_near_atoms": 0.75, "largest_shares": {"N261": 0.41, "O109": 0.1}}, {"eV": 0.31, "spin": "both", "filling": 1.0, "share_on_the_near_atoms": 0.94, "largest_shares": {"N261": 0.43, "O109": 0.23, "Zn55": 0.08}}], "included_correction_for_periodic_images_eV": 0.05, "near_atoms_angstrom": {"N261": [-0.3, 0.15, -0.11], "O109": [-1.72, 0.48, -0.43], "Zn55": [0.24, -0.41, -1.95], "Hf173": [1.22, 1.53, 0.51], "Hf171": [-1.71, -1.24, 0.68], "O229": [2.54, -0.03, -0.19], "O64": [1.39, -0.87, 2.2], "O182": [-0.91, -2.02, -1.69], "O89": [-0.58, 2.84, -0.11], "O214": [-1.79, -0.24, 2.37], "O63": [-0.52, 1.28, -2.78], "O129": [-0.56, -2.9, 0.98], "O243": [0.27, 2.14, 2.38], "O210": [2.12, 2.21, -1.25], "Hf146": [2.7, -1.83, 0.86], "O84": [1.77, -2.8, -0.66], "Hf147": [-1.87, 2.34, -1.62], "O242": [-3.71, 2.56, -0.68], "O259": [-3.24, 1.72, -3.13], "O72": [4.88, 0.67, -0.9], "Zn60": [-4.7, 1.34, -1.96], "O213": [5.0, 0.06, -3.27]}}, "change of HSE06's formation energy in a cell of twice the area, eV": 0.01, "higher_forms_without_the_electronic_search": {"r²SCAN": [{"eV_higher": 0.25, "net_spin_moment_mu_B": 0, "new_bonds_angstrom": {"In5–O260": 2.49, "Zn55–N261": 2.16, "O64–N261": 1.54, "O92–Hf180": 2.48, "Hf144–O195": 2.51, "Hf171–N261": 2.15, "Hf173–N261": 2.11}, "broken_bonds_angstrom": {"In5–O195": 3.27, "O64–Hf180": 3.18}}, {"eV_higher": 0.59, "net_spin_moment_mu_B": 0, "new_bonds_angstrom": {"In5–O260": 2.4, "Zn55–N261": 2.06, "Zn60–O213": 2.26, "O89–N261": 1.55, "Hf144–O195": 2.48, "Hf171–N261": 2.22, "Hf173–N261": 2.04}, "broken_bonds_angstrom": {"In5–O195": 3.36, "Hf170–O229": 2.9}}, {"eV_higher": 0.65, "net_spin_moment_mu_B": 2, "new_bonds_angstrom": {"In5–O260": 2.45, "Zn55–N261": 2.17, "Hf144–O195": 2.52, "Hf171–N261": 2.19, "Hf173–N261": 2.18}, "broken_bonds_angstrom": {"In5–O195": 3.3}}]}}, {"charge": "0", "formation_energy_eV": {"HSE06": 5.07, "HISS": 5.17, "r²SCAN": 5.0}, "in_HSE06": {"net_spin_moment_mu_B": 1, "atoms": [{"atom": "N261", "bonds_angstrom": {"Zn55": 1.985, "Hf173": 2.077, "Hf171": 2.129}, "bond_angles_degrees": [101.8, 107.8, 148.1], "iao_charge": -0.82}], "new_bonds_angstrom": {"Zn55–N261": 1.98, "Hf171–N261": 2.13, "Hf173–N261": 2.08}, "largest_move_of_a_host_atom_angstrom": {"within 5 Å": 0.1, "beyond": 0.04}, "hirshfeld_spins": {"N261": 0.74}, "hyperfine_couplings_MHz": [{"atom": "N261", "isotope": "N-14", "isotropic": 22.8, "principal_values": [-16.0, -14.6, 99.0]}, {"atom": "Hf171", "isotope": "Hf-177", "isotropic": -27.5, "principal_values": [-28.7, -27.9, -25.8]}, {"atom": "O89", "isotope": "O-17", "isotropic": -16.9, "principal_values": [-28.5, -11.2, -11.0]}, {"atom": "O64", "isotope": "O-17", "isotropic": -17.2, "principal_values": [-27.3, -12.1, -12.1]}], "localised_orbitals": [{"eV": -0.29, "spin": "up", "filling": 1.0, "share_on_the_near_atoms": 0.78, "largest_shares": {"N261": 0.37, "O63": 0.09, "Zn55": 0.09, "O182": 0.08}}, {"eV": 0.0, "spin": "down", "filling": 1.0, "share_on_the_near_atoms": 0.86, "largest_shares": {"N261": 0.44, "Zn55": 0.1, "O182": 0.08}}, {"eV": 3.06, "spin": "down", "filling": 0.0, "share_on_the_near_atoms": 0.92, "largest_shares": {"N261": 0.62}}], "included_correction_for_periodic_images_eV": 0.0, "near_atoms_angstrom": {"N261": [0.0, 0.0, 0.0], "Zn55": [0.27, -0.38, -1.93], "Hf173": [1.31, 1.52, 0.54], "Hf171": [-1.81, -1.05, 0.4], "O89": [-0.61, 2.61, -0.09], "O64": [1.4, -0.86, 2.2], "O109": [-2.59, 0.21, -0.9], "O182": [-0.89, -2.02, -1.69], "O229": [2.78, 0.02, -0.12], "O214": [-1.85, -0.11, 2.19], "O63": [-0.49, 1.25, -2.77], "O129": [-0.64, -2.92, 0.94], "O243": [0.28, 2.18, 2.38], "O210": [2.15, 2.19, -1.24], "O84": [1.78, -2.76, -0.64], "Hf147": [-1.89, 2.28, -1.64], "Hf146": [2.72, -1.82, 0.88]}}, "change of HSE06's formation energy in a cell of twice the area, eV": 0.0}, {"charge": "−1", "formation_energy_eV": {"HSE06": 7.0, "HISS": 7.73, "r²SCAN": 6.11}, "in_HSE06": {"net_spin_moment_mu_B": 0, "atoms": [{"atom": "N261", "bonds_angstrom": {"Zn55": 1.949, "Hf171": 1.969, "Hf173": 1.976}, "bond_angles_degrees": [100.8, 107.8, 146.1], "iao_charge": -1.04}], "new_bonds_angstrom": {"Zn55–N261": 1.95, "Hf171–N261": 1.97, "Hf173–N261": 1.98}, "largest_move_of_a_host_atom_angstrom": {"within 5 Å": 0.12, "beyond": 0.07}, "localised_orbitals": [{"eV": 0.23, "spin": "both", "filling": 1.0, "share_on_the_near_atoms": 0.87, "largest_shares": {"N261": 0.44, "Zn55": 0.11, "O182": 0.08}}, {"eV": 0.91, "spin": "both", "filling": 1.0, "share_on_the_near_atoms": 0.93, "largest_shares": {"N261": 0.6}}], "included_correction_for_periodic_images_eV": 0.05, "near_atoms_angstrom": {"N261": [0.08, -0.03, 0.01], "Hf171": [-1.63, -0.96, 0.34], "Zn55": [0.31, -0.36, -1.9], "Hf173": [1.25, 1.47, 0.51], "O109": [-2.59, 0.24, -0.95], "O182": [-0.86, -2.03, -1.7], "O89": [-0.6, 2.74, -0.11], "O64": [1.41, -0.87, 2.28], "O214": [-1.83, -0.09, 2.19], "O229": [2.88, 0.04, -0.11], "O63": [-0.49, 1.24, -2.81], "O129": [-0.63, -2.95, 0.95], "O243": [0.27, 2.17, 2.36], "O210": [2.14, 2.18, -1.25], "Hf147": [-1.86, 2.25, -1.61], "Hf146": [2.67, -1.79, 0.89], "O84": [1.8, -2.78, -0.64]}}, "change of HSE06's formation energy in a cell of twice the area, eV": -0.05}], "to_add_to_HSE06's_formation_energies_eV": {"with O from amorphous HfO₂ that is in equilibrium with the element Hf": -5.2}, "agreement_of_the_functionals": {"formation_energies_of_one_sign": "4 of 7"}, "run_times": ["r²SCAN relaxation in our DFT code (260 atoms): 135 s on 16 vCPUs (AMD EPYC).", "search of the defect's forms with the learned potential PET-MAD, 2 runs (260 atoms): 240 to 258 s each on 16 vCPUs (AMD EPYC).", "r²SCAN single point with a search for lower states in our DFT code (260 atoms): 209 s on 32 vCPUs (AMD EPYC).", "r²SCAN rough single points on the proposed forms in our DFT code, 3 runs (260 atoms): 230 to 291 s each on 16 vCPUs (AMD EPYC 9755, Intel Xeon 6975P-C, Intel Xeon Platinum 8488C).", "r²SCAN relaxation in our DFT code, 54 runs (260 atoms): 15 to 62 s each on one H100.", "relaxations with a learned potential, and not DFT, 12 runs (260 atoms): 7 to 24 s each on one shared H100.", "r²SCAN single point with a search for lower states in our DFT code, 11 runs (260 atoms): 19 to 38 s each on one H100.", "HSE06 relaxation in our DFT code (260 atoms): 35 s on one H200.", "HSE06 single point with a search for lower states in our DFT code (260 atoms): 1,199 s on 32 vCPUs (AMD EPYC).", "HSE06 relaxation in our DFT code, 19 runs (260 to 520 atoms): 30 to 185 s each on one H100.", "HSE06 single point with a search for lower states in our DFT code, 15 runs (260 atoms): 61 to 395 s each on one H100.", "HISS single point with a search for lower states in our DFT code, 7 runs (260 atoms): 76 to 192 s each on one H100.", "HISS single point with a search for lower states in our DFT code (260 atoms): 1,479 s on 32 vCPUs (AMD EPYC).", "TASK single point with a search for lower states in our DFT code, 7 runs (260 atoms): 19 to 38 s each on one H100.", "TASK single point with a search for lower states in our DFT code (260 atoms): 177 s on 32 vCPUs (AMD EPYC)."]}